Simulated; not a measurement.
{"material": "amorphous SiO₂/largely crystalline HfO₂ with an oxide layer of 50% Pm and 50% Sm, at 10.9×10¹⁴ cations/cm²", "family": "thinner and thicker dipole layers between amorphous silica and largely crystalline hafnia", "design": {"dopant": "Pm", "codopant": "Sm", "share": 50, "cations": 12}, "added_cations_1e14_per_cm2": {"Pm": 5.44, "Sm": 5.44}, "method": "Learned potentials made this structure. NEP89 quenched the two films, and PET-MAD relaxed them, and then, with every mass set to 25 u, melted the middle of the stack at 5000 K, held it at 3200 K for 4.5 ps, cooled it to 1400 K in 9 ps and then to 100 K, and relaxed it. r²SCAN in our DFT code at 500 eV (PAW, Γ point, dipole correction) then relaxed it for up to 12 steps, towards 0.12 eV/Å. Atoms tagged 0 stayed where the potentials put them, and those tagged 2 moved as one body. The undoped stacks' and crystalline oxides' values were calculated beforehand in our DFT code, with the same PAW files. A threshold shift is the vacuum step of a blank, which is the same stack with a layer of HfO₂, less this stack's. The learned potential is poor for open 4f shells, so it melted La in place of Pm, and only the DFT relaxation tells the two apart. There Pm is trivalent, with its 4f electrons held in the core, so their levels are left out of the gap. The learned potential is poor for open 4f shells, so it melted Y in place of Sm, and only the DFT relaxation tells the two apart. There Sm is trivalent, with its 4f electrons held in the core, so their levels are left out of the gap. The blank's layer has as many cations as this one. What HSE06 adds to the blank is taken from a blank with eight. No cell was tested for whether bonds still join the silica to the hafnia.", "check_against_measurements": "At this dose the method failed its check. With La, Al and Y, mean shifts from the blank were 0.37 V off, where predicting no shift gives 0.29, though the three came out in the measured order. From the stack with no layer, which wasn't the check's zero, they were 0.20 V off. The measured values were interpolated or scaled from other doses, and the other elements and quantities are unchecked at this one. No measured shift was compared for Pm. No measured shift was compared for Sm.", "limits": "There is no silicon channel, gate metal or fixed charge, and the layer was put at the interface by hand. The potentials have no explicit long-range electrostatics. PET-MAD's energies favour large dipoles more than r²SCAN's do, so it probably exaggerates differences between layers. The slab's free faces can set its gap. The melt's height is fixed by an assumed volume for each oxide, which the added thickness mostly repeats.", "note": "This is one small glass. Its step scatters from glass to glass by 0.6 to 1.2 V, depending on the layer, so only the mean of many is a prediction. A state's shares are as our DFT code divides it among the atoms, and another division would give other shares.", "caution": "Some of these results are doubtful; see the notes after them.", "zero_of_the_shifts": "The blank only adds HfO₂ to HfO₂, which should shift nothing, yet its vacuum step lies 0.41 ± 0.05 V from that of the stack with no layer, for an unknown cause. So the zero of these shifts is unsure by about that much, and those from the blank were mostly more negative than the measured ones.", "threshold_shift_of_all_cells_V": {"mean": -0.766, "standard_error": 0.071, "cells": 128, "mean_from_the_stack_with_no_layer": -0.356}, "r2SCAN": {"vacuum_step_hafnia_less_silica_eV": -0.226, "slab_gap_eV": 4.184, "highest_filled_state_shares": {"Si": 0.0, "O": 0.95, "Hf": 0.01, "Pm": 0.01, "Sm": 0.03}, "lowest_empty_state_shares": {"Si": 0.11, "O": 0.6, "Hf": 0.18, "Pm": 0.08, "Sm": 0.03}, "threshold_shift_V": -1.387, "largest_force_left_eV_per_angstrom": 0.118, "dopants": {"Pm": {"effective_coordination_number": 6.09, "oxygen_bond_angstrom": 2.409, "share_of_its_oxygens_on_Si": 0.47, "share_of_its_oxygens_on_Hf": 0.6}, "Sm": {"effective_coordination_number": 5.01, "oxygen_bond_angstrom": 2.316, "share_of_its_oxygens_on_Si": 0.33, "share_of_its_oxygens_on_Hf": 0.54}}, "Si_O_Si_bridges": 39, "oxygens_on_one_Si": 18, "O_O_bonds": 0}, "structure_from_the_learned_potentials": {"cell_angstrom": [10.5, 10.5, 31.0], "elements": "Si O Si O O Si Si O Si O O O O Si O Si O O O O Si O Si O O Si Si Si O O O O Si O O Si O O O Si O O O Si O Si O O O O O O O Si Si O O O O O O O Si Si Si O Si O O Si O O Hf Hf Hf Hf Hf O O O Hf Hf O Hf Hf O O O O O O Hf O O O O O O Hf Hf O Hf O O O O O O Hf O O O Hf O Hf O Hf Hf O O O O O Hf O Hf O O O O O Hf Hf O Hf Hf O O O O O O O O O Pm O O Sm Pm O O O O O Sm Pm Pm O O Sm Pm O O O O Pm O Sm Sm O Sm O O", "tags": "111100101001000000000101111000010101001010100010101100110001111111110011222122222111221121121212111112121112121222121121221212121221122121112122111111111111111111111111111111", "positions_angstrom": [[7.564, 4.932, 9.16], [1.844, 3.466, 10.464], [3.497, 8.096, 13.512], [9.089, 1.014, 12.84], [0.617, 8.298, 5.86], [5.634, 7.336, 8.541], [7.092, 3.708, 11.951], [6.863, 6.361, 8.99], [7.73, 0.731, 12.023], [8.092, 10.269, 7.936], [0.619, 5.64, 5.996], [4.757, 7.783, 9.846], [3.835, 1.949, 5.37], [0.667, 4.243, 6.826], [4.625, 6.351, 7.715], [8.202, 0.136, 6.342], [4.425, 3.103, 7.611], [7.179, 9.641, 5.53], [0.771, 4.534, 8.424], [8.822, 2.155, 8.571], [4.677, 1.736, 8.45], [6.998, 3.958, 10.333], [8.435, 2.931, 7.204], [3.326, 7.301, 12.064], [9.013, 6.889, 12.034], [6.218, 9.343, 13.862], [2.732, 2.134, 10.943], [1.352, 7.004, 6.456], [7.817, 1.752, 6.219], [5.42, 7.312, 5.368], [9.778, 3.491, 6.504], [7.177, 2.51, 19.856], [3.579, 0.453, 6.013], [8.569, 3.956, 12.584], [2.006, 3.444, 6.393], [3.297, 7.342, 10.424], [9.753, 10.49, 5.862], [1.272, 7.04, 8.089], [2.372, 3.79, 19.13], [5.799, 8.831, 5.935], [9.761, 2.956, 15.011], [2.869, 7.014, 5.908], [2.189, 8.502, 9.982], [7.788, 0.97, 8.985], [6.238, 1.427, 8.774], [0.658, 9.84, 6.358], [9.01, 5.489, 9.614], [2.009, 0.063, 5.803], [10.137, 8.039, 9.879], [0.725, 9.852, 7.967], [1.289, 1.104, 13.938], [3.356, 2.638, 12.33], [3.978, 0.544, 7.591], [3.627, 3.347, 6.216], [10.114, 8.403, 15.806], [4.681, 9.167, 13.357], [5.976, 8.555, 7.528], [4.214, 4.76, 5.617], [7.401, 4.099, 7.727], [3.49, 4.125, 15.399], [8.091, 0.485, 10.472], [3.875, 1.802, 9.85], [9.703, 6.562, 10.648], [1.554, 4.915, 9.81], [10.366, 2.842, 16.486], [6.792, 2.071, 12.265], [0.918, 8.435, 8.934], [0.61, 5.736, 10.842], [4.566, 9.791, 5.452], [4.319, 6.324, 6.112], [7.057, 9.86, 12.554], [2.926, 5.835, 9.887], [6.926, 4.39, 24.1], [9.513, 2.636, 25.198], [4.263, 9.639, 25.191], [6.2, 6.028, 21.283], [9.515, 9.636, 25.196], [8.366, 0.89, 25.624], [5.517, 6.137, 23.615], [2.795, 6.139, 23.811], [1.679, 4.39, 24.102], [0.188, 6.204, 21.535], [5.642, 8.559, 17.246], [0.434, 4.555, 18.822], [9.512, 6.135, 25.198], [5.557, 4.392, 25.575], [1.752, 8.136, 21.925], [4.83, 5.624, 17.45], [0.306, 7.892, 25.564], [6.796, 1.058, 22.016], [4.378, 6.925, 21.04], [1.679, 7.89, 24.094], [5.124, 9.792, 20.554], [8.365, 4.39, 25.626], [9.036, 0.24, 21.016], [0.306, 4.385, 25.572], [9.822, 6.628, 18.403], [5.09, 4.512, 20.343], [3.564, 8.657, 20.932], [5.679, 2.715, 21.216], [3.804, 6.936, 14.656], [6.928, 7.884, 24.096], [9.654, 7.861, 21.408], [2.792, 2.642, 23.814], [9.418, 3.364, 17.727], [5.12, 2.352, 17.648], [6.878, 7.89, 21.964], [0.268, 2.632, 23.616], [1.639, 10.5, 15.476], [8.047, 6.135, 23.804], [0.486, 1.323, 16.746], [5.514, 2.648, 23.615], [6.93, 0.889, 24.096], [2.792, 9.64, 23.803], [2.012, 2.641, 20.996], [5.555, 0.891, 25.563], [5.48, 7.001, 16.191], [7.019, 9.705, 21.117], [8.366, 7.882, 25.624], [10.205, 9.577, 14.706], [8.042, 2.641, 23.81], [3.116, 7.893, 25.621], [1.099, 8.665, 16.604], [4.263, 2.641, 25.201], [1.376, 6.206, 19.973], [1.677, 0.889, 24.097], [7.642, 9.307, 19.227], [3.116, 0.888, 25.622], [1.893, 6.11, 17.614], [0.265, 9.64, 23.611], [5.557, 7.89, 25.567], [0.145, 9.622, 21.448], [8.002, 7.5, 18.227], [3.115, 4.393, 25.632], [4.264, 6.14, 25.2], [1.074, 7.785, 18.499], [5.515, 9.635, 23.608], [3.317, 0.63, 16.328], [9.673, 4.84, 20.52], [7.006, 4.279, 22.025], [0.272, 6.135, 23.617], [1.561, 4.337, 21.983], [0.306, 0.884, 25.57], [8.039, 9.637, 23.814], [1.431, 0.823, 21.87], [6.798, 3.908, 17.775], [6.291, 0.082, 14.912], [7.113, 3.922, 15.392], [3.87, 4.409, 13.351], [8.97, 2.697, 21.421], [6.037, 4.65, 12.72], [2.18, 8.941, 13.919], [0.303, 2.56, 19.852], [1.639, 4.806, 13.508], [1.574, 1.032, 11.193], [7.743, 1.996, 14.838], [9.204, 0.532, 18.462], [0.45, 9.937, 12.442], [1.07, 3.906, 16.708], [2.975, 8.199, 19.147], [3.16, 2.81, 17.034], [0.422, 3.066, 12.826], [0.481, 9.503, 19.449], [3.88, 2.044, 20.866], [7.349, 6.399, 16.64], [9.042, 8.835, 16.951], [8.135, 5.834, 14.134], [6.625, 7.862, 14.436], [1.787, 5.73, 15.473], [5.592, 0.283, 17.018], [7.626, 1.294, 16.928], [3.562, 5.756, 19.223], [7.068, 6.312, 19.54], [10.136, 6.881, 15.249]]}, "structure_after_r2SCAN": {"cell_angstrom": [10.5, 10.5, 31.0], "elements": "Si O Si O O Si Si O Si O O O O Si O Si O O O O Si O Si O O Si Si Si O O O O Si O O Si O O O Si O O O Si O Si O O O O O O O Si Si O O O O O O O Si Si Si O Si O O Si O O Hf Hf Hf Hf Hf O O O Hf Hf O Hf Hf O O O O O O Hf O O O O O O Hf Hf O Hf O O O O O O Hf O O O Hf O Hf O Hf Hf O O O O O Hf O Hf O O O O O Hf Hf O Hf Hf O O O O O O O O O Pm O O Sm Pm O O O O O Sm Pm Pm O O Sm Pm O O O O Pm O Sm Sm O Sm O O", "tags": "111100101001000000000101111000010101001010100010101100110001111111110011222122222111221121121212111112121112121222121121221212121221122121112122111111111111111111111111111111", "positions_angstrom": [[7.597, 4.948, 9.136], [1.952, 3.599, 10.488], [3.701, 8.333, 13.43], [9.399, 1.176, 12.535], [0.617, 8.298, 5.86], [5.634, 7.336, 8.541], [7.309, 3.776, 11.924], [6.863, 6.361, 8.99], [7.935, 0.816, 11.987], [8.092, 10.269, 7.936], [0.619, 5.64, 5.996], [4.762, 7.856, 9.808], [3.835, 1.949, 5.37], [0.667, 4.243, 6.826], [4.625, 6.351, 7.715], [8.202, 0.136, 6.342], [4.425, 3.103, 7.611], [7.179, 9.641, 5.53], [0.771, 4.534, 8.424], [8.822, 2.155, 8.571], [4.677, 1.736, 8.45], [7.092, 3.951, 10.305], [8.435, 2.931, 7.204], [3.442, 7.415, 12.045], [8.956, 6.898, 11.957], [6.416, 9.352, 13.947], [2.815, 2.236, 10.94], [1.352, 7.004, 6.456], [7.817, 1.752, 6.219], [5.42, 7.312, 5.368], [9.778, 3.491, 6.504], [7.463, 2.826, 19.687], [3.579, 0.453, 6.013], [8.82, 4.044, 12.43], [2.006, 3.444, 6.393], [3.314, 7.432, 10.412], [9.753, 10.49, 5.862], [1.272, 7.04, 8.089], [2.63, 4.021, 18.961], [5.799, 8.831, 5.935], [9.952, 3.189, 14.852], [2.869, 7.014, 5.908], [2.164, 8.551, 9.989], [7.788, 0.97, 8.985], [6.238, 1.427, 8.774], [0.658, 9.84, 6.358], [9.048, 5.54, 9.506], [2.009, 0.063, 5.803], [10.098, 8.078, 9.827], [0.725, 9.852, 7.967], [1.43, 1.295, 13.832], [3.542, 2.694, 12.278], [3.978, 0.544, 7.591], [3.627, 3.347, 6.216], [10.204, 8.608, 15.557], [4.962, 9.294, 13.192], [5.976, 8.555, 7.528], [4.214, 4.76, 5.617], [7.401, 4.099, 7.727], [3.819, 4.581, 15.088], [8.018, 0.392, 10.444], [3.895, 1.82, 9.831], [9.683, 6.604, 10.593], [1.572, 4.997, 9.788], [10.577, 3.064, 16.318], [7.004, 2.151, 12.26], [0.902, 8.446, 8.927], [0.617, 5.837, 10.778], [4.566, 9.791, 5.452], [4.319, 6.324, 6.112], [7.406, 10.051, 12.833], [2.951, 5.922, 9.895], [7.346, 4.669, 23.841], [9.933, 2.916, 24.939], [4.683, 9.918, 24.932], [6.539, 6.299, 21.121], [9.936, 9.916, 24.937], [8.786, 1.17, 25.365], [5.937, 6.417, 23.356], [3.215, 6.418, 23.552], [2.099, 4.669, 23.843], [0.482, 6.43, 21.311], [5.986, 8.231, 17.247], [0.66, 4.721, 18.654], [9.932, 6.415, 24.939], [5.977, 4.672, 25.316], [2.143, 8.446, 21.649], [5.14, 5.358, 17.337], [0.727, 8.171, 25.305], [7.175, 1.32, 21.77], [4.781, 7.353, 20.838], [2.1, 8.169, 23.836], [5.505, 10.142, 20.096], [8.785, 4.669, 25.367], [9.369, 0.473, 20.709], [0.726, 4.664, 25.313], [10.073, 6.806, 18.112], [5.281, 4.806, 20.462], [3.905, 9.029, 20.639], [5.969, 2.982, 21.068], [3.965, 7.239, 14.614], [7.348, 8.164, 23.837], [10.02, 8.126, 21.213], [3.212, 2.921, 23.556], [9.632, 3.63, 17.544], [5.464, 2.393, 17.621], [7.266, 8.188, 21.705], [0.688, 2.911, 23.357], [1.81, 10.744, 15.397], [8.467, 6.415, 23.545], [0.528, 1.49, 16.581], [5.934, 2.927, 23.356], [7.35, 1.169, 23.838], [3.212, 9.92, 23.544], [2.327, 2.902, 20.777], [5.976, 1.17, 25.304], [5.648, 6.8, 16.044], [7.369, 9.979, 20.847], [8.786, 8.162, 25.365], [10.264, 9.802, 14.489], [8.462, 2.921, 23.551], [3.536, 8.173, 25.362], [1.212, 8.817, 16.322], [4.683, 2.92, 24.942], [1.603, 6.438, 19.704], [2.097, 1.169, 23.838], [7.867, 9.539, 18.924], [3.536, 1.167, 25.363], [2.317, 6.404, 17.354], [0.685, 9.92, 23.352], [5.977, 8.169, 25.308], [0.522, 9.87, 21.194], [8.122, 7.61, 17.913], [3.536, 4.672, 25.373], [4.685, 6.419, 24.941], [1.318, 7.947, 18.238], [5.935, 9.915, 23.349], [3.395, 0.926, 16.243], [9.952, 5.048, 20.369], [7.432, 4.552, 21.79], [0.692, 6.414, 23.358], [1.95, 4.637, 21.725], [0.726, 1.164, 25.311], [8.459, 9.916, 23.555], [1.813, 1.045, 21.607], [7.153, 3.914, 17.557], [6.406, -0.081, 15.154], [7.279, 3.822, 15.233], [3.989, 4.702, 12.975], [9.206, 2.93, 21.154], [6.334, 4.81, 12.675], [2.377, 9.195, 13.758], [0.549, 2.789, 19.684], [1.707, 4.911, 13.308], [1.608, 1.198, 11.135], [7.954, 1.847, 14.807], [9.564, 0.628, 18.307], [0.662, 10.128, 12.398], [1.324, 4.086, 16.542], [3.247, 8.475, 18.927], [3.633, 3.222, 16.82], [0.51, 3.141, 12.734], [0.788, 9.712, 19.174], [4.195, 2.278, 20.668], [7.589, 6.291, 16.416], [9.158, 9.015, 16.726], [8.28, 5.843, 14.007], [6.772, 7.803, 14.35], [1.861, 6.046, 15.202], [5.946, 0.242, 17.416], [7.904, 1.409, 16.973], [3.877, 6.026, 19.108], [7.352, 6.463, 19.34], [10.169, 7.1, 14.96]]}, "notes_on_the_results": {"known_limit": "Where our DFT code holds a lanthanide's 4f shell in the core, it uses pslibrary's PAW files with an added f projector. That projector was set by agreement with VASP, so a repeat in VASP isn't wholly independent. "}, "run_times": ["melt and quench of 2 cells with the learned potential PET-MAD, 64 runs (174 atoms): 3,325 to 5,804 s each on 4 vCPUs (AMD EPYC, Intel Xeon).", "r²SCAN relaxation in our DFT code, 128 runs (174 atoms): 193 to 1,130 s each on 16 vCPUs (AMD EPYC, Intel Xeon).", "HSE06 single point in our DFT code, 4 runs (174 atoms): 570 to 1,102 s each on 16 vCPUs (AMD EPYC, Intel Xeon)."]}